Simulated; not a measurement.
{"molecule": "GaH(OEt)", "what": "The cross section and rate for the ionisation of ethoxohydridogallium by electrons, with its polarisability, in the gas", "formula": "C2H6GaO", "ligands": {"OEt": "ethoxo"}, "about": "Each species is calculated as one molecule in vacuum, in its lowest form found. Molecules are chosen to fill series, and some have never been made.", "series": ["The ions of MH(OEt), in the gas", "The ions of Ga(OEt)X, in the gas", "The ions of GaHX, in the gas", "The ions of GaHₙ(OEt), in the gas", "The ions of GaH₂₋ₙ(OEt)ₙ, in the gas"], "method": {"structure": "The lowest form found of the neutral, a doublet, from starts that the learned potential OrbMol-v2 proposed. It was relaxed in ωB97X-D3(BJ), in PySCF.", "cross_section": "The binary-encounter-Bethe (BEB) model of Kim and Rudd (Phys. Rev. A 50, 3954), a formula with no fitted constant, on the binding and kinetic energies of Hartree–Fock orbitals from PySCF 2.15.1. Those are in def2-TZVP. The level with the largest share (99%) of the orbital that ωB97X-D3(BJ)'s ion lacks is moved to ωB97M-V's vertical ionisation energy, as is any that lies above that, and the others keep Hartree–Fock's energies, which are often too deep. The rates depend strongly on those levels, so they're rougher than the peak. It's the total over all the ions that a collision gives, but leaves out excitation followed by autoionisation. Orbitals of like energies are listed together. Atoms beyond Ne have that basis uncontracted, and SBKJC core potentials, after Huo and Kim (Chem. Phys. Lett. 319, 576). Ionisation from those cores is left out.", "on_G₀W₀'s_levels": "The same sum, on ωB97X-D3(BJ)'s orbitals in that basis, with their binding energies from PySCF's G₀W₀ (density-fitted, by analytic continuation), and with no level moved. Each estimates a band of the photoelectron spectrum, without spin–orbit coupling, though beyond about 20 eV a real band often breaks up into satellites. Levels that DFT puts deeper than 40 eV only keep DFT's energies, and are marked so. A level's make-up is Löwdin's, in the free atoms' orbitals. Each spin has levels of its own, which only roughly stand for the ion's multiplets.", "dipole_and_polarisability": "ωB97M-V without its VV10 term, in PySCF, with all electrons in x2c-TZVPPall and diffuse functions. The polarisability is the electronic part alone, from the dipole in small static fields."}, "checks_against_measurements": ["On 13 measured peak cross sections of main-group molecules (etchants, CO2 and halides of Si, Ga, Ge and Sn), BEB on Hartree–Fock's levels is off by a mean of 1.54 Å² (20.6%), and it misses the limits that were set beforehand (20% in values, 50% in their differences, and 85% of those with the right sign). Its mean signed error is -9.8%, and its largest is 3.71 Å². Its differences between related molecules are 38% off, and 10 of the 11 that are clearly not zero have the right sign. On those 13, BEB on G₀W₀'s levels is off by 22.7%, and misses the limits too. On 7 more (alcohols, oxides of nitrogen and C2H2), which are too few to judge, the two are off by 12.5% and 20.6%, or 16.1% and 19.5% with a rough value for SiMe4.", "The rates, and the cross sections away from the peak, aren't checked.", "On 240 measured photoelectron bands up to 20 eV, of 50 small closed-shell molecules with no metal (matched in order), G₀W₀ is off by a mean of 0.24 eV (1.6%) and at most 1.0 eV, which passes the limit of 3% that was set beforehand. On 58 measured first bands of closed shells, many with heavy atoms, G₀W₀ is off by a mean of 0.15 eV (1.3%) and at most 0.5 eV, which passes the limit of 3% that was set beforehand. Radicals' aren't checked.", "On 16 measured polarisabilities (of hydrides, halides, three metallocenes and OsO4), ωB97M-V is off by a mean of 0.31 Å³ (3.6%), which passes the limit of 6% that was set beforehand, as do its trends. It had no case like this one, so this counts as unchecked."], "vertical_ionisation_energy_eV": {"ωB97M-V": 8.01, "PBE0-D3(BJ)": 7.99, "r²SCAN-D4": 8.03, "B2GP-PLYP-D3(BJ)": 7.93, "CCSD(T)": 7.93}, "Hartree–Fock_orbitals_[binding_eV,kinetic_eV,electrons]": [[8.6, 25.4, 1, "moved to the ionisation energy"], [11.5, 45.0, 1], [11.6, 53.6, 2], [12.2, 42.4, 1], [12.8, 31.8, 1], [13.8, 35.0, 1], [14.2, 33.7, 2], [14.6, 32.3, 2], [15.7, 39.7, 1], [15.9, 35.5, 1], [16.9, 35.6, 2], [17.6, 33.6, 1], [18.0, 35.4, 1], [22.5, 40.8, 2], [27.1, 43.7, 2], [32.0, 346.9, 10], [35.8, 86.2, 2], [123.2, 166.7, 6], [179.2, 88.6, 2], [305.8, 436.0, 4], [558.5, 794.5, 2]], "BEB_cross_section_Å²": {"10 eV": 0.263, "12 eV": 0.554, "15 eV": 1.45, "20 eV": 3.57, "30 eV": 6.72, "50 eV": 9.47, "70 eV": 10.2, "100 eV": 10.1, "200 eV": 8.26, "500 eV": 5.1, "1000 eV": 3.19}, "its_peak": {"eV": 79, "Å²": 10.2}, "BEB_rate_coefficient_for_Maxwellian_electrons_m³_per_s": {"kT = 2 eV": {"value": 3.5e-16, "with_the_methods'_highest_and_lowest_ionisation_energies": [3.4e-16, 3.6e-16]}, "kT = 3 eV": {"value": 2.3e-15, "with_the_methods'_highest_and_lowest_ionisation_energies": [2.3e-15, 2.3e-15]}, "kT = 5 eV": {"value": 1.4e-14, "with_the_methods'_highest_and_lowest_ionisation_energies": [1.4e-14, 1.4e-14]}, "kT = 10 eV": {"value": 6.9e-14, "with_the_methods'_highest_and_lowest_ionisation_energies": [6.9e-14, 6.9e-14]}}, "on_G₀W₀'s_levels": {"G₀W₀_levels_[binding_eV,kinetic_eV,electrons,make-up]": [[8.1, 29.9, 1, "40% Ga 4p, 27% Ga 4s"], [10.3, 57.0, 2, "68% O 2p"], [10.6, 49.0, 1, "52% O 2p, 25% H 1s"], [11.2, 45.7, 1, "42% O 2p, 29% H 1s"], [12.3, 37.5, 1, "36% H 1s"], [13.0, 39.8, 1, "35% H 1s, 24% C 2p"], [13.3, 34.1, 2, "44% C 2p, 36% H 1s"], [13.7, 32.7, 2, "48% C 2p, 30% H 1s"], [14.6, 35.2, 2, "50% C 2p"], [15.8, 33.8, 2, "48% C 2p, 22% H 1s"], [16.4, 36.1, 2, "38% C 2p, 27% O 2p"], [20.3, 45.1, 2, "30% C 2s, 30% H 1s"], [23.9, 66.7, 2, "46% C 2s, 25% H 1s"], [26.4, 345.2, 10, "97% Ga 3d"], [30.3, 75.5, 2, "62% O 2s"], [105.2, 165.6, 6, "100% Ga 3p", "DFT's"], [156.1, 87.9, 2, "100% Ga 3s", "DFT's"], [279.9, 435.5, 4, "99% C 1s", "DFT's"], [522.4, 793.9, 2, "100% O 1s", "DFT's"]], "BEB_cross_section_Å²": {"10 eV": 0.223, "12 eV": 0.68, "15 eV": 1.81, "20 eV": 4.25, "30 eV": 7.71, "50 eV": 10.7, "70 eV": 11.4, "100 eV": 11.2, "200 eV": 9.19, "500 eV": 5.68, "1000 eV": 3.56}, "its_peak": {"eV": 78, "Å²": 11.4}, "BEB_rate_coefficient_for_Maxwellian_electrons_m³_per_s": {"kT = 2 eV": 3.9e-16, "kT = 3 eV": 2.7e-15, "kT = 5 eV": 1.6e-14, "kT = 10 eV": 7.9e-14}, "agreement": "Its first level, at 8.09 eV, is 1% above ωB97M-V's vertical ionisation energy. Its peak is 12% above that on Hartree–Fock's levels, and its rate at kT = 3 eV is 17% above theirs."}, "in_ωB97M-V": {"dipole_moment_D": 1.31, "mean_polarisability_Å³": 9.84}, "atoms_in_ωB97X-D3(BJ)_Å": "Ga 0.000 0.000 0.000; H -1.063 0.303 -1.150; C 1.212 1.622 2.901; C 1.886 1.505 1.543; O 0.938 1.445 0.496; H 1.955 1.736 3.696; H 0.546 2.487 2.918; H 0.620 0.726 3.112; H 2.545 0.628 1.529; H 2.515 2.384 1.363", "run_times": ["ωB97X-D3(BJ) relaxations of a neutral species, with its vibrations, and its single points in four functionals and with spin–orbit coupling, and its ions at that structure, its Hartree–Fock orbitals and its dipole in small fields, in PySCF (10 atoms): 672 s on 4 vCPUs (AMD EPYC).", "ωB97X-D3(BJ) single points of a neutral and its cation, with the neutral's Hartree–Fock orbitals and G0W0 levels, in PySCF (10 atoms): 97 s on 4 vCPUs (AMD EPYC)."]}